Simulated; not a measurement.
{"formula": "BaCaNiF7", "space_group": "P2_1/c", "property": "Bader charges", "method": {"name": "r²SCAN+U (U = 2.4 eV on Ni), with Bader's analysis of the density", "program": "our DFT code", "known_error": "In our tests on over 100 crystals, our DFT code's and VASP's mean charges of an element differed by 0.01 e in the median, and by about 0.3 e at most, in perchlorates, where our DFT code's match a calculation with all the electrons."}, "notes": ["Sites are numbered by element in the order of the structure's list, and are given only where an element's atoms differ by 0.05 e or more.", "A Bader charge is not an oxidation state: in a salt it's usually smaller, and in an alloy it also counts how the atoms share the space.", "Our own script averages the atoms' charges, and gives any maximum of the density on a bond between two like atoms of a non-metal or metalloid to those atoms.", "The remaining notes are on the crystal's structure and ground state.", "In our tests on five chlorides and bromides, the gap in r²SCAN with a U was up to 1.5 eV too narrow. We have tested no fluoride, whose gap may be several eV too narrow.", "r²SCAN+U can choose the wrong magnetic order, or give one to a crystal that really has none."], "caution": "The crystal's structure or ground state is in some doubt; see the notes after the results.", "structure": {"cell": {"a": 5.556, "b": 10.859, "c": 9.206, "beta": 93.34}, "sites": [["Ba", "4e", 0.2237, 0.1565, 0.475], ["Ca", "4e", 0.2312, 0.575, 0.3677], ["Ni", "4e", 0.3064, 0.6584, 0.7017], ["F", "4e", 0.0256, 0.7429, 0.7839], ["F", "4e", 0.1247, 0.5227, 0.1433], ["F", "4e", 0.132, 0.5304, 0.613], ["F", "4e", 0.2347, 0.7448, 0.5407], ["F", "4e", 0.3878, 0.5639, 0.855], ["F", "4e", 0.4188, 0.1044, 0.9118], ["F", "4e", 0.5027, 0.7138, 0.2788]], "relaxed_in": "r²SCAN+U (U = 2.4 eV on Ni)", "starting_structure": "a calculated one from the Alexandria database"}, "values": {"mean_charges_e": {"Ba": 1.76, "Ca": 1.69, "Ni": 1.73, "F": -0.74}, "charges_of_unlike_sites_e": {"F1": -0.78, "F2": -0.83, "F3": -0.72, "F4": -0.66, "F5": -0.67, "F6": -0.78, "F7": -0.73}, "mean_basin_volumes_Å3": {"Ba": 23.8, "Ca": 11.5, "Ni": 7.1, "F": 13.8}}, "ground_state": {"method": "r²SCAN+U", "program": "our DFT code", "energy_above_hull_meV_per_atom": 40, "magnetic_order": "antiferromagnetic", "kind_of_order_is_decided_in_this_method": false}, "notes_on_the_results": {"notes": ["The remaining notes are on the crystal's structure and ground state.", "The magnetic order is undecided, since the lowest states are too close to rank with confidence."]}, "run_times": {"this_property": ["Our DFT code, r²SCAN+U single point with Bader charges (40 atoms, 72 k-points, spin-polarised): 2.8 min on 16 vCPUs (AMD EPYC)."]}}